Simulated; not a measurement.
{"formula": "LiSc2Ir", "space_group": "Fm-3m", "property": "orbital make-up of the electronic states", "method": {"name": "r²SCAN, with Löwdin's projections of the states", "program": "our DFT code", "known_error": "In our tests on 61 crystals, our DFT code and VASP agreed within 0.05 eV on a centre and 1 point on a share nine times in ten, but another choice of orbitals often changes a share by 10 to 60% of itself, and typically moves a centre by 0.1 eV, or by 0.3 for an early metal's d and 0.7 for a metal's p."}, "notes": ["Our DFT code projects the states on free atoms' orbitals, made orthogonal by Löwdin's method, and our own script averages over energy, so counts and shares are approximate.", "A shell's centre is the mean energy of the middle 80% of its filled states, over all its element's atoms, and its marks are the means around their 10% and 90% points. Its count includes its share of the bonds, so a formally empty shell has one too.", "Energies are from the Fermi level, and states are counted down to −12 eV, or −17 for Sc 3d. A shell may have gaps between its marks, so its centre is a mean and needn't be a level. Weight in a distant band can pull a mark far out, and the centre too.", "Densities of states are of both spins, and are converged to about 5%, except beside narrow peaks and in dips. Those at the Fermi level are averaged over about 0.1 eV, so beside a steep edge they take in its tail.", "The rest of the states lies in shells that aren't named, such as most elements' outer s, or in no orbital, as between the atoms. Most metals' empty p shells aren't projected on, so their neighbours' counts and shares take in part of that weight.", "The d shell of Sc is wide enough to take in part of the neighbours' states, so its weight in the filled states and at the Fermi level can be too high.", "These states are calculated without spin–orbit coupling, which would split Ir 5d."], "values": {"filled_shells": {"Sc 3d": {"electrons_per_atom": 1.9, "centre_eV": -1.89, "lower_mark_eV": -3.5, "upper_mark_eV": -0.2}, "Ir 5d": {"electrons_per_atom": 8.2, "centre_eV": -2.81, "lower_mark_eV": -3.3, "upper_mark_eV": -2.2}}, "states_at_the_fermi_level_per_eV_per_atom": 0.59, "mean_states_per_eV_per_atom_in_ranges_from_the_fermi_level": {"−1.5 to 0 eV": 0.49, "−0.3 to 0 eV": 0.73, "0 to 0.3 eV": 0.51, "0 to 1.5 eV": 0.5}, "shares_at_the_fermi_level_percent": {"Sc 3d": 63, "Ir 5d": 5, "the rest": 32}, "states_at_the_fermi_level_per_eV_per_atom_of_its_element": {"Sc 3d": 0.74, "Ir 5d": 0.11}}, "structure": {"cell": {"a": 6.519}, "sites": [["Li", "4a", 0, 0, 0], ["Sc", "8c", 0.25, 0.25, 0.25], ["Ir", "4b", 0.5, 0.5, 0.5]], "relaxed_in": "r²SCAN", "starting_structure": "a calculated one from the Materials Project"}, "ground_state": {"method": "r²SCAN", "program": "our DFT code", "energy_above_hull_meV_per_atom": 0, "magnetic_order": "none"}, "notes_on_the_results": {"notes": ["Within 1.5 eV of the Fermi level the density of states, per eV and atom and averaged over about 0.1 eV, is highest (0.97) at the upper end of that range. Within 1.5 eV of the Fermi level it is lowest (0.090) at −0.95 eV."]}, "run_times": {"this_property": ["Our DFT code, r²SCAN single point with density of states (4 atoms, 10×10×10 k-mesh, 18×18×18 k-mesh for the density of states): 16 s on 4 vCPUs (Intel Xeon)."]}}